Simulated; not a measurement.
{"formula": "BaAu3Ge", "space_group": "P4/nmm", "property": "dilute substitutional solute", "of": {"solute": "As"}, "method": {"name": "r²SCAN supercell, relaxed in a fixed cell and corrected for its strain", "program": "dft", "known_error": "In pure non-magnetic metals, plain r²SCAN missed 22 measured heats of solution by 0.13 eV on average and up to 0.5, 32 changes of volume by 0.6 Å³ and up to 3.8, with transition metals' the worst, and 18 bindings with a vacancy by 0.07 eV and up to 0.2, and all three heats at saturation were 0.3 to 0.7 eV too high; no compound was checked."}, "notes": ["One atom of As took the place of one of Au or Ge or Ba in a supercell of 60 atoms that repeats every 10.8 Å, and the atoms were relaxed in the fixed cell. Each of four unlike sites was calculated.", "An element's sites are numbered in the order in which the structure lists them.", "The values leave out spin–orbit coupling."], "values": {"replaces": "Au", "site": ["Au", "2c", 0.25, 0.25, 0.1764], "heat_of_solution_from_its_element_eV": -0.48, "chemical_potential_of_the_replaced_atom_for_that_heat_from_its_element_eV": -0.32, "heat_of_solution_at_saturation_eV": 0.27, "change_of_volume_Å3_per_solute_atom": -0.3}, "structure": {"origin_choice": 2, "cell": {"a": 6.538, "c": 5.498}, "sites": [["Ba", "2a", 0.75, 0.25, 0], ["Au", "2c", 0.25, 0.25, 0.1764], ["Au", "4e", 0, 0, 0.5], ["Ge", "2c", 0.25, 0.25, 0.7145]], "relaxed_in": "r²SCAN", "starting_structure": "a calculated one from the Materials Cloud three-dimensional crystals database, as copied in the data set Massive Atomic Diversity"}, "ground_state": {"method": "r²SCAN", "program": "dft", "energy_above_hull_meV_per_atom": 0, "magnetic_order": "none"}, "notes_on_the_results": {"notes": ["Its heat of solution on Au1 is −0.48 eV, counted from black As (space group Cmce, not its usual form), so dissolving it gives off heat. That is for the growth of the host that favours the solute most, with a chemical potential, counted from the element at 0 K, of −0.32 eV for Au, in equilibrium with solid BaAu₂ from the Materials Project and solid Ba₂AuGe₃ from OQMD. The heat would be −0.26 eV on Ge, −0.10 eV on Au2 and 0.79 eV on Ba, in the growth that favours each. So those differences needn't be site preferences. The As prefers the site of Au1 to that of Ge by 0.38 eV where the host is grown poorest in Au, the site of Au1 to that of Ge by 0.06 eV where it is poorest in Ge, and the site of Au1 to that of Ge by 0.17 eV where it is poorest in Ba. At saturation the heat on Au1 is 0.27 eV, with chemical potentials, counted from the elements at 0 K, of −0.52 eV for As and −0.09 eV for Au, in equilibrium with elemental Ge, solid BaAuAs from the Materials Project and solid BaAu₅Ge₂ from the Materials Project. The higher the heat at saturation, the less dissolves.", "With the As on Au1, relaxing moves the nearest atoms: 2 Ge by 0.15 Å outwards on average; 4 Au by 0.05 Å inwards. The As ends 0.09 Å off the site, and as nearest neighbours has 2 Ge at 2.56 to 3.23 Å and 4 Au at 2.93 Å. By the cell's stress and the host's bulk modulus, each atom of As would shrink the crystal by 0.3 Å³, or 1% of a mean atom's volume. One Ge lies 8.0 Å away, about as far as the supercell reaches, yet its bond to one Au, which is 5.5 Å from the defect, goes from 2.96 to 2.79 Å. So the distortion may be that of the defect and its copies together, and a lone one's may differ. This state has no moments, and no run started with one on the solute.", "On Ge the As would change the volume by +0.6 Å³, and has 6 Au at 2.53 to 3.22 Å. On Au2 it would change the volume by +2.2 Å³, and has 2 Ge at 2.78 Å and 4 Au at 2.89 to 3.32 Å. On Ba it would change the volume by −3.5 Å³, ends 1.30 Å off the site, and has 1 Ge at 2.61 Å and 3 Au at 2.63 Å.", "No site between the atoms was calculated. Each cell was relaxed again after the As had been pushed 0.3 Å off its place, so that no symmetry could hold it. That gained no more than 0.02 eV. A lower form may still have been missed. Zero-point motion and the entropy of vibrations are left out."]}, "run_times": {"this_property": ["Choice of a supercell: 3 s on 16 vCPUs (AMD EPYC).", "r²SCAN single point, 11 runs: from 57 s (10 atoms, 720 k-points) to 7.5 min (60 atoms, 120 k-points) on 16 vCPUs (AMD EPYC), summing to 42 min.", "r²SCAN relaxation in a fixed cell, 13 runs (60 atoms, 12 k-points): from 47 s (4 steps) to 2.1 min (8 steps) on 16 vCPUs (AMD EPYC), summing to 18 min.", "Together these used 16 vCPU-hours.", "Its runs, timed or not, include those on the perfect crystal, but not any shared ones behind its elements' energies and its competing phases."]}}